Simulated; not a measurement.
{"formula": "Ca3Ni7Ag2", "space_group": "R-3m", "property": "magnetic ground state among collinear orders", "method": {"name": "r²SCAN", "program": "dft", "known_error": "On metals of V to Ni other than oxides and halides in our tests, it told rightly whether a magnet has a net moment or is an antiferromagnet in 82 of 96, made strong magnets' net moments 14% too large on average, and gave moments to 13 of 22 that have no magnetic order. Its competing phases and elements may have used any of our builds. Put on one zero, their energies agreed within 0.13 meV per atom in nine of ten, but about one magnetic run in fifty ended in another state."}, "notes": ["The moments are spins alone, and a site's is that within a sphere whose radius is about 0.4 of its atom's shortest bond.", "A label such as Ca2 counts that element's sites, in the structure's order.", "Moments that are too large can reverse the polarisation's sign, as they do in iron.", "In our tests r²SCAN made most magnetic metals' net moments too large, a few by over half. A weak moment can be several times too large, and even a large one may not be real."], "caution": "Some of these results are doubtful; see the notes after them.", "structure": {"cell": {"a": 5.069, "c": 25.029}, "sites": [["Ca", "3a", 0, 0, 0], ["Ca", "6c", 0, 0, 0.1403], ["Ni", "3b", 0, 0, 0.5], ["Ni", "18h", 0.1665, 0.8335, 0.421], ["Ag", "6c", 0, 0, 0.333]], "relaxed_in": "r²SCAN", "starting_structure": "a calculated one from the Open Quantum Materials Database"}, "values": {"magnetic_order": "ferromagnetic", "kind_of_order_is_decided_in_this_method": false, "net_moment_μB_per_formula_unit": 1.91, "magnetisation_T": 0.12, "site_moments_μB": {"Ca2": -0.03, "Ni1": 0.46, "Ni2": 0.32}, "spin_polarisation_at_fermi_level_percent": -31, "list_of_orders": [{"order": "spins opposed in none of the Ni1–Ni2 pairs at 4.35 Å and 1/5 of the Ni2–Ni2 pairs at 4.39 Å", "energy_meV_per_magnetic_atom": -0.4}, {"order": "parallel spins", "energy_meV_per_magnetic_atom": 0}, {"order": "spins opposed in half of the Ni1–Ni2 pairs at 4.35 Å and all of the Ni2–Ni2 pairs at 4.39 Å (0.2 μB on only 5/7 of the Ni)", "energy_meV_per_magnetic_atom": 9.5}]}, "ground_state": {"method": "r²SCAN", "program": "dft", "energy_above_hull_meV_per_atom": 73}, "notes_on_the_results": {"notes": ["By their coarse meshes of k-points, the list's energies can be several meV off.", "The polarisation is averaged over about 0.1 eV, and is negative since it favours the minority spin.", "The magnetic order is undecided, since the lowest states are too close to rank with confidence. One of them has opposed spins and no net moment, and the values are for another. DFT often gives a metal weak moments that the real one lacks, so this one's may not be real.", "This is the lowest state found from 21 collinear starts. The list's distances and energies, per Ni, are from rougher runs with fewer k-points, on the structure relaxed from parallel spins. With the full k-points, and relaxed only where that promised a gain, the best other state lies 0.3 meV per Ni higher. The list leaves out further states, from +10.0 up."]}}